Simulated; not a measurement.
{"formula": "BaSrSeS", "space_group": "R3m", "property": "infrared spectrum", "method": {"name": "r²SCAN+rVV10, from the harmonic vibrations at Γ and the Born charges, with the response to a field in r²SCAN", "program": "dft", "known_error": "In our tests of r²SCAN on 200 measured infrared and Raman lines of 41 crystals, half of the frequencies were within 1.6% and nine in ten within 7%, soft ones worst, but no intensity was compared with a measurement."}, "notes": ["By symmetry, the optical modes are 3A1 + 3E, seen in both Raman and infrared spectra.", "Only a few kinds of bond are examined in naming a mode's motion, so it may also stretch others.", "The lines are at their harmonic, transverse frequencies. Stability away from Γ wasn't calculated. Intensities are areas, averaged over directions and for a mole of the formula as it's written. A relative one has the largest as 100. Brackets give the direction of the field that is absorbed. Only the main shares of the kinetic energy are given.", "The remaining notes are on the crystal's structure and ground state.", "The gap in r²SCAN+rVV10 is typically 20 to 30% too narrow, by our tests."], "values": {"infrared_active_lines": 6, "strongest_line_cm-1": 170, "its_intensity_km_per_mol": 519, "total_intensity_km_per_mol": 1123, "highest_polar_longitudinal_frequency_cm-1": 253, "lines": [{"frequency_cm-1": 88, "symmetry": "E (⊥ c)", "relative_intensity": 3, "raman_active": true, "kinetic_energy": "Ba 52%, Sr 42%"}, {"frequency_cm-1": 124, "symmetry": "E (⊥ c)", "relative_intensity": 41, "raman_active": true, "kinetic_energy": "Se 71%, Sr 24%", "motion": "stretches Sr–Se"}, {"frequency_cm-1": 131, "symmetry": "A1 (∥ c)", "relative_intensity": 40, "raman_active": true, "kinetic_energy": "Se 58%, Ba 36%"}, {"frequency_cm-1": 157, "symmetry": "A1 (∥ c)", "relative_intensity": 6, "raman_active": true, "kinetic_energy": "Sr 71%, Ba 22%", "motion": "stretches Sr–Se"}, {"frequency_cm-1": 170, "symmetry": "E (⊥ c)", "relative_intensity": 100, "raman_active": true, "kinetic_energy": "S 88%", "motion": "stretches Sr–S"}, {"frequency_cm-1": 205, "symmetry": "A1 (∥ c)", "relative_intensity": 27, "raman_active": true, "kinetic_energy": "S 86%", "motion": "stretches Sr–S"}]}, "structure": {"cell": {"a": 4.46, "c": 21.925}, "sites": [["Ba", "3a", 0, 0, 0], ["Sr", "3a", 0, 0, 0.4946], ["Se", "3a", 0, 0, 0.2424], ["S", "3a", 0, 0, 0.7516]], "relaxed_in": "r²SCAN+rVV10", "starting_structure": "a calculated one from the Alexandria database"}, "ground_state": {"method": "r²SCAN+rVV10", "program": "dft", "energy_above_hull_meV_per_atom": 29, "magnetic_order": "none"}, "notes_on_the_results": {"notes": ["The Born charges, as means over directions and each element's atoms, are 2.55 for Ba, 2.37 for Sr, −2.39 for Se and −2.53 for S."]}, "run_times": {"this_property": ["r²SCAN+rVV10 finite-difference Γ-point phonons with their ground state (4 atoms, 108 k-points): 10 s on 16 vCPUs (AMD EPYC).", "r²SCAN DFPT permittivity and Born charges with their ground state (4 atoms, 108 k-points, further k-points of its own for the field's response): 37 s on 4 vCPUs (Intel Xeon).", "Together these used 5.1 vCPU-minutes."]}}